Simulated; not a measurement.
{"formula": "TiVGeC", "space_group": "P6_3mc", "property": "magnetocrystalline anisotropy and orbital moments", "method": {"name": "r²SCAN with spin–orbit coupling, in the projected form, by second variation, summed by tetrahedra", "program": "dft", "known_error": "On 20 ferromagnetic metals in our tests, given their measured structures and orders, it had the measured easy direction for 16 and the anisotropy constant within a factor of two for 10, but another order can reverse its sign. r²SCAN has no unique form for spins that can tilt. On 60 random magnets with small cells, in the DFT code but with smearing, older PAW data and coarser k-meshes, the spin–orbit part in its multicollinear form, which we trust less, differed from the projected form's by a median of 21%, and had the other sign for 6. In the projected form, second variation came within 10% of self-consistent runs for 56 of the 58 of those that had both."}, "notes": ["The anisotropy is for 0 K, and includes the dipolar energy. We haven't tested the orbital moments against measurements."], "caution": "Some of these results are doubtful; see the notes after them.", "structure": {"cell": {"a": 3.031, "c": 12.557}, "sites": [["Ti", "2b", "1/3", "2/3", 0], ["V", "2b", "1/3", "2/3", 0.3216], ["Ge", "2b", "1/3", "2/3", 0.6657], ["C", "2a", 0, 0, 0.4064]], "relaxed_in": "r²SCAN", "starting_structure": "a calculated one from the Open Quantum Materials Database"}, "values": {"anisotropy_constant_MJ_per_m3": 0.038, "anisotropy_energy_meV_per_magnetic_atom": 0.012, "easy_axis": "c", "direction_is_clear_of_the_k_point_error": false, "spin_magnetisation_T": 0.13, "orbital_moments_μB": {"spins along c": {"V": -0.002}, "spins along a": {"V": -0.005}}}, "ground_state": {"method": "r²SCAN", "program": "dft", "energy_above_hull_meV_per_atom": 11, "magnetic_order": "ferromagnetic", "kind_of_order_is_decided_in_this_method": false}, "notes_on_the_results": {"notes": ["Spin–orbit coupling is added to the collinear state by second variation. In r²SCAN the spin moments within atomic spheres are V 0.44, C −0.03 μB.", "The easy axis comes out as c. Spins at right angles to it, along a, cost 0.0120 meV per magnetic atom more, so K = 0.0385 MJ/m³, to within about 0.0309 from the k-points and how they are summed. K is too near its error, so which direction is easier isn't settled.", "In meV per magnetic atom, the energy along a less that along c is made of +0.0156 from spin–orbit coupling in second variation with smearing, −0.0011 from removing the smearing and −0.0026 from the dipolar fields between the atoms (without a sample's shape). Half the change in each element's spin–orbit energy is Ti +0.0008, V +0.0092, Ge +0.0056, C +0.0000. That splits what two elements cause together equally between them, and would add up to the first part if second order were exact.", "Orbital moments are means over a site's atoms, projected on orthogonalised (Löwdin) atomic orbitals, in second variation, and positive where parallel to the atom's spin.", "The anisotropy field 2|K|/M would be 0.75 T and the hardness 1.70, but no field, magnetic hardness or energy product is given as a value, since K's sign isn't settled.", "The dipolar part is summed over the spin density of the run without spin–orbit coupling. It leaves out each atom's field on itself, taking an atom to be all the points that lie nearest to it. With touching spheres as the atoms, it would be −0.0024 meV per magnetic atom, in place of −0.0026.", "In its projected form, r²SCAN sees the spin density only along the direction that is being tested, so a tilt of the spins away from that direction has no exchange field.", "The finest k-mesh has 3,456 points. The directions' energies are summed on it by tetrahedra, which have no smearing but converge more slowly with the k-mesh. The density, the spin and orbital moments and the elements' shares have a Gaussian smearing of 0.1 eV. The PAW data and the cutoff, of 429 eV, are the defaults of the DFT code.", "The remaining notes are on the crystal's structure and ground state.", "The magnetic order is undecided, since the lowest states are too close to rank with confidence. DFT often gives a metal weak moments that the real one lacks, so this one's may not be real."]}, "run_times": {"this_property": ["r²SCAN single point (8 atoms, 432 k-points, spin-polarised): 26 s on 4 vCPUs (Intel Xeon).", "NumPy and SciPy, dipolar sum over the spin density: 5 s on 4 vCPUs (Intel Xeon).", "r²SCAN single point with force-theorem magnetic anisotropy, continued from the converged state (8 atoms, 432 k-points, 3,456-point k-mesh for the non-self-consistent bands, spin-polarised): 4.3 min on 4 vCPUs (Intel Xeon).", "Together these used 19 vCPU-minutes."]}}